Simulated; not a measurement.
{"formula": "La2O3", "space_group": "P-3m1", "property": "barrier to an ion's migration", "of": {"ion": "O", "charge": -2, "mechanism": "vacancy", "path": "the easiest"}, "method": {"name": "r²SCAN in a supercell, on paths from nudged elastic bands in the learned potential PET-MAD", "program": "The DFT code, with UPET 0.3.1 and ASE 3.30 for the paths", "known_error": "For doubly charged ions in crystals without moments we have compared only four barriers with measurements, which plain r²SCAN missed by 0.1 to 0.3 eV, three of them too low."}, "notes": ["The barrier is the least energy, above the lowest form of one isolated vacancy, at which the hops that were found join into an endless path. The energy to make the vacancy, its binding to other defects, and zero-point motion are left out.", "The supercell has 45 atoms and repeats every 9.2 Å, with the crystal's lattice held. The vacancy is made by removing O²⁻, against a uniform background charge, so no polaron goes with it.", "The potential's own values come from structures that the learned potential PET-MAD relaxed and DFT didn't. The potential was trained on r²SCAN, and has no notion of charge.", "An element's sites are numbered in the order in which the structure lists them.", "Fixed settings of the search for hops, unless a run says otherwise: BFGS relaxes the defect's forms to 0.015 eV/Å or for 150 steps, whichever comes first. A band starts with 5 to 9 images between its ends, and has springs of 1 eV/Å² and the improved tangent. FIRE moves it to 0.3 eV/Å or for 25 steps, and then, with its top image climbing and looser limits for the others, to 0.04 eV/Å or for 80 steps. A band that passes a resting place is split there. A top image that hasn't settled is then moved on its own, by BFGS. A hop is given up if its ends relax to other places, if over 0.12 eV/Å is left on its top image, or if an atom jumps over 2.2 Å between images. In a larger cell BFGS relaxes each form and saddle to 0.01 eV/Å or for 110 steps, with a saddle kept from moving along its band. Any band still running 120 minutes into the search is stopped, and so is any relaxation at 180 minutes.", "Fixed settings of DFT's correction of a hop: it takes up to 10 quasi-Newton steps, which start from the potential's force constants and move no atom over 0.2 Å. They end once the next is predicted to change the energy by under 0.02 eV, or 0.06 after the last that is allowed, and that change is added. A saddle whose first forces reach 0.15 eV/Å (rms) is also tested by a step off it.", "The remaining notes are on the crystal's structure and ground state.", "The gap in r²SCAN is typically 20 to 30% too narrow, by our tests."], "caution": "Some of these results are doubtful; see the notes after them.", "values": {"barrier_eV": 0.53, "path_crosses_the_crystal": "in the ab plane", "hops_calculated_in_DFT": [{"between": "O2 and O1", "length_Å": 3.14, "direction": "along ⟨−1 1 1⟩", "saddle_above_the_lowest_form_eV": 0.53}], "energy_above_the_lowest_form_eV": {"O2": 0.0, "O1": 0.53}, "by_the_learned_potential_alone": {"barrier_without_size_correction_eV": 0.54, "energies_along_the_limiting_hop_without_size_correction_eV": [0.0, 0.14, 0.4, 0.54, 0.42, 0.39, 0.34], "limiting_hop_bows_by_Å": 0.5}}, "structure": {"cell": {"a": 3.935, "c": 6.126}, "sites": [["La", "2d", "1/3", "2/3", 0.2461], ["O", "1a", 0, 0, 0], ["O", "2d", "1/3", "2/3", 0.6461]], "relaxed_in": "r²SCAN", "starting_structure": "a calculated one from the Materials Project"}, "ground_state": {"method": "r²SCAN", "program": "dft", "energy_above_hull_meV_per_atom": 0, "magnetic_order": "none"}, "notes_on_the_results": {"notes": ["As the potential relaxes it in this supercell, without DFT, the vacancy is lowest at O2. It is 0.35 eV higher at O1.", "The limiting hop runs uphill nearly all the way, so the barrier is the vacancy's own energy at its upper end, from which it has next to no barrier against falling back.", "The barrier isn't corrected for the strain between the defect and its periodic copies, which is often worth 0.1 eV. The potential's correction, from a cell of 315 atoms (18.4 Å), wasn't applied, since its energies, on structures that it relaxed and DFT didn't, shift there against each other by up to 0.18 eV, which for an anion's vacancy may come from a change of its charge in the potential, and not from strain. By a sum over point charges, the charge's interaction with its copies makes the barrier too high by about 0.7 eV divided by the static permittivity, which wasn't calculated.", "Where the potential has the limiting hop's saddle, the moving O has 3 La at 2.26 to 2.41 Å and 6 O at 3.03 to 3.50 Å (of the other atoms the nearest is La, at 3.11 Å). On the site that it leaves, its nearest La are 6 at 2.73 Å. If its nearest La at the saddle had stayed where they are in the perfect crystal, they would be 2.13 to 2.40 Å away.", "On the potential's vacancy and saddle, r²SCAN found forces of 0.09 eV/Å (rms). Relaxing them in r²SCAN moved atoms by up to 0.10 Å. That took 1 step for the vacancy and 1 step for the saddle.", "Joining hops into one network in all three directions takes 0.80 eV, by a calculation that rests partly on structures which only the potential relaxed.", "In the supercell the potential has 0.54 eV for the saddle that limits its own easiest path, and on the same structures, with no atom moved, a second potential, PET-OMat, has 0.43 eV.", "The search follows a limited number of forms and hops, and can miss a lower path. Of 4 candidate hops, 3 were followed to a saddle."]}, "run_times": {"this_property": ["The learned potential PET-MAD, relaxations and nudged elastic bands for a vacancy's hops (44 atoms, at least 3 paths, minima and saddles relaxed again with 314 atoms): 2.6 min on 16 vCPUs (AMD EPYC).", "The learned potential PET-MAD, finite-difference Hessian to precondition DFT's steps, 3 runs (44 atoms): 33 to 37 s each on 4 vCPUs (AMD EPYC), summing to 1.8 min.", "r²SCAN single point, 7 runs (44 atoms, 1 k-point, charged cell): 20 to 29 s each on 4 vCPUs (Intel Xeon), summing to 3.0 min.", "Together these used 61 vCPU-minutes."]}}